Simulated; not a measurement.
{"formula": "CrPd15Sn4", "space_group": "P4/mmm", "property": "electric field gradients and quadrupole couplings", "method": {"name": "r²SCAN", "program": "dft", "known_error": "In our tests on 74 crystals, none a known magnet or with a U, 83 quadrupole couplings lay typically 10% from the measured ones, but small ones can be far off, and in four salts with nearly degenerate d orbitals Fe's Mössbauer splittings were mostly 1.6 to 3 times too large."}, "notes": ["Spin–orbit coupling is left out, which can move the gradients at and beside Sn. In our tests it moved some heavy elements' by next to nothing, and Bi's in Bi₂Se₃ by over half.", "The gradients are those of the magnetic state, whose order, uneven filling of the orbitals or slight distortion can give a site a gradient or an asymmetry that the structure's symmetry forbids.", "The remaining notes are on the crystal's structure and ground state.", "r²SCAN puts the magnetic metals Cr, Fe and Co too low in energy beside many of their compounds, so one that has been made can seem unstable, most of all where that element is among its competing phases.", "r²SCAN can give a metal moments that are too large, or that the real one lacks, and can choose the wrong order."], "caution": "Some of these results are doubtful; see the notes after them.", "structure": {"cell": {"a": 3.993, "c": 19.793}, "sites": [["Cr", "1a", 0, 0, 0], ["Pd", "1c", 0.5, 0.5, 0], ["Pd", "2e", 0, 0.5, 0.5], ["Pd", "2h", 0.5, 0.5, 0.1964], ["Pd", "2h", 0.5, 0.5, 0.3985], ["Pd", "4i", 0, 0.5, 0.0959], ["Pd", "4i", 0, 0.5, 0.2973], ["Sn", "2g", 0, 0, 0.1964], ["Sn", "2g", 0, 0, 0.3989]], "relaxed_in": "r²SCAN", "starting_structure": "a calculated one from the Alexandria database"}, "values": {"sites": null}, "ground_state": {"method": "r²SCAN", "program": "dft", "energy_above_hull_meV_per_atom": 12, "magnetic_order": "antiferromagnetic"}, "notes_on_the_results": {"notes": ["The gradients are for atoms at rest. Vzz is the tensor's principal value of largest size, in 10²¹ V/m², and η its asymmetry. C_Q is the size of eQVzz/h, for ⁵³Cr, which has spin 3/2 and Q = −150 mb (Stone, IAEA, INDC(NDS)-0833, 2021). A site's number counts its element's sites in the structure's order. None is given as a value, since a gradient at Cr didn't settle.", "The gradient at Cr didn't settle, since its Vzz of about +0.69 changes by 0.37 on a coarser mesh of k-points.", "Vzz at other sites: Pd1 −4.56, Pd2 −8.27, Pd3 −7.21, Pd4 −8.05, Pd5 −6.17, Pd6 −8.55, Sn1 −0.40, Sn2 −0.06.", "At another element's site that isn't called unsure, a coarser mesh of k-points may change the gradient by up to a quarter, or by 0.04 × 10²¹ V/m² where it is small."]}, "run_times": {"this_property": ["r²SCAN single point with electric field gradients, 2 runs (40 atoms, spin-polarised): 3.5 min (243 k-points) and 4.0 min (128 k-points) on 16 vCPUs (Intel Xeon)."]}}